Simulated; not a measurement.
{"formula": "K2UI2Cl4", "space_group": "C2/m", "property": "relaxed structure and formation energy", "method": {"name": "r²SCAN+U (U = 1 eV on uranium)", "program": "dft", "known_error": "On oxides and halides of Ce and uranium in our tests, it missed measured formation enthalpies by 0.04 eV per atom on average."}, "notes": ["A learned potential took the relaxation's first steps, and DFT finished it. No distortion of lower symmetry was looked for, except any that an order of spins or orbitals brings, so the crystal may be unstable against one.", "The values with spin–orbit coupling rest on a further run, with no atom moved and the spins started along c. All the others leave it out.", "The hull is built from a list of measured and predicted phases of these elements, in the same method. Most of those were relaxed by a learned potential and then loosely by DFT, which in a few left the potential's cell as it was.", "The energies of the metals with a U, and of O₂, F₂ and Cl₂, each have a shift that is fitted to measured formation enthalpies.", "The formation energy is relative to bcc K, uranium's fitted energy, solid I₂ and Cl₂'s fitted energy.", "Our list of phases has no other structure of this formula, so none was compared.", "The moments on uranium are the spins alone, without the orbital moment, which opposes the spin and is usually as large or larger. The real moments on uranium, and their order, may be quite different, or they may vanish.", "Uranium has no stable isotope, so this crystal is radioactive.", "The formation energy isn't corrected for spin–orbit coupling.", "In our tests on UO₂, CeO₂ and CeF₃, the gap in r²SCAN+U was about 1 to 3 eV too narrow (against the measured gaps in Chen and Kaltsoyannis, J. Phys. Chem. C 126, 11426, 2022; Lukens et al., Chemical Science, 2023; and Itoh et al., Journal of Luminescence, 2009).", "With spin–orbit coupling a gap in r²SCAN+U is usually too narrow, so it needn't be nearer the real one than the gap without.", "r²SCAN+U can choose the wrong magnetic order, or give one to a crystal that really has none."], "caution": "Some of these results are doubtful; see the notes after them.", "structure": {"cell": {"a": 13.416, "b": 7.419, "c": 8.12, "beta": 123.46}, "sites": [["K", "4i", 0.2462, 0, 0.79], ["U", "2a", 0, 0, 0], ["I", "4i", 0.2574, 0, 0.3602], ["Cl", "8j", 0.0631, 0.2463, 0.844]], "relaxed_in": "r²SCAN+U (U = 1 eV on uranium)", "before_relaxation": {"source": "a calculated one from the Alexandria database", "space_group": "C2/m", "cell": {"a": 13.616, "b": 7.525, "c": 8.252, "beta": 120.04}, "sites": [["K", "4i", 0.2526, 0, 0.7965], ["U", "2a", 0, 0, 0], ["I", "4i", 0.2364, 0, 0.3461], ["Cl", "8j", 0.0711, 0.2437, 0.8567]]}}, "values": {"formation_energy_eV_per_atom": -1.933, "energy_above_hull_meV_per_atom": 9, "band_gap_eV": 1.56, "gap_is_direct": false, "least_direct_gap_eV": 1.59, "density_g_per_cm3": 3.51, "volume_Å3_per_atom": 37.46, "magnetic_order": "ferromagnetic", "kind_of_order_is_decided_in_this_method": false, "net_moment_μB_per_formula_unit": 2.0, "band_gap_with_spin_orbit_eV": 1.43, "dimensions_of_bonding": 3, "is_polar": false, "nearest_neighbours_Å": {"U–Cl": 2.62, "U–I": 3.06, "K–Cl": 3.25}, "neighbours": {"K": "4 Cl (2 at 3.25 and 2 at 3.28 Å) and 3 I (1 at 3.58 and 2 at 3.90 Å) [1 more I at 4.55 Å]", "U": "4 Cl at 2.62 Å and 2 I at 3.06 Å [UCl₄I₂ octahedron]", "I": "1 U at 3.06 Å and 3 K (1 at 3.58 and 2 at 3.90 Å)", "Cl": "1 U at 2.62 Å and 2 K at 3.25 and 3.28 Å"}, "lowest_mixture_of_other_formulas": [{"formula": "K2UCl6", "space_group": "P2_1/c", "share_of_atoms": 0.667, "formation_energy_eV_per_atom": -2.212, "structure_is_from": "Alexandria"}, {"formula": "K2UI6", "space_group": "P2_1/c", "share_of_atoms": 0.333, "formation_energy_eV_per_atom": -1.404, "structure_is_from": "Alexandria"}], "energy_above_that_mixture_meV_per_atom": 9}, "notes_on_the_results": {"notes": ["The magnetic order is undecided, since the lowest states are too close to rank with confidence. The spins lie 7.4 Å or more apart and hardly couple, so they would be paramagnetic at all but the lowest temperatures.", "The gap depends on the order: in r²SCAN+U and on the same k-points, another state, with opposed spins and no net moment, has a gap that is 0.08 eV wider.", "Occupations of the f shells' natural orbitals, out of 1 for each spin, with U = 1 eV on uranium: U, majority 1.00 × 2, 0.15, 0.14, 0.08, 0.06, 0.00 and minority 0.10 × 2, 0.09, 0.04, 0.03 × 2, 0.00. These 5f orbitals are found without spin–orbit coupling, which would mix them, so the real states are combinations of them.", "The electrons with a U may settle in several states, and this is the lowest that a search found in this cell.", "The band gap is indirect, from Γ to a point near k = (0, 0.63, 0). Both edges of the gap belong to the majority spin. The least direct gap within one spin lies at Γ. Here k is in the reciprocal axes of the conventional cell."]}, "run_times": {"relaxation_and_ground_state": ["The learned potential PET-OMat, first guess at the structure, which DFT may not use (9 atoms): 9 s on 4 vCPUs (AMD EPYC).", "r²SCAN+U single point, 13 runs: from 16 s (9 atoms, 3×3×3 k-mesh, light settings) to 1.7 min (9 atoms, 3×3×3 k-mesh, spin-polarised) on 4 vCPUs, summing to 8.2 min.", "r²SCAN+U single point (18 atoms, 16 k-points, spin-polarised, light settings): 27 s on 16 vCPUs (Intel Xeon).", "r²SCAN+U search for the lowest filling of the orbitals, 2 runs (9 atoms, 2×2×2 k-mesh, spin-polarised, light settings): 42 s to 2.5 min each on 4 vCPUs (Intel Xeon).", "r²SCAN+U relaxation, 5 runs (spin-polarised): from 43 s (9 atoms, 3×3×3 k-mesh, 2 steps) to 8.3 min (18 atoms, 64 k-points, 2 steps) on 16 vCPUs, summing to 17 min.", "r²SCAN+U single point with band energies, 2 runs (9 atoms, 128 k-points, spin-polarised): 26 s (bands at 67 k-points) and 28 s (bands at 19 k-points) on 16 vCPUs.", "r²SCAN+U single point with band energies (9 atoms, 24 k-points, bands at 17 k-points, spin-polarised): 61 s on 4 vCPUs (Intel Xeon).", "r²SCAN+U+SOC single point with band energies, 2 runs (9 atoms, 24 k-points): 61 s (bands at 17 k-points) and 2.8 min (with a search for the band edges over many further k-points) on 16 vCPUs.", "Together these used 6.7 vCPU-hours."]}}